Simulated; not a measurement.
{"property": "binding energies and charge levels of a defect pair", "host": "β-Si₃N₄", "formula": "Si3N4", "space_group": "P6_3/m", "defect": "Ge on a site of Si next to Hf on a site of Si", "symbol": "Ge_Si–Hf_Si", "method": "The defects' values and the gaps are calculated by DFT, and not measured. The main ones are the hybrid HSE06's, with PBE0's and r²SCAN's beside them where those were obtained. The program is the DFT code, a plane-wave PAW code, at 420 eV, with one mean-value k-point in each supercell. In every functional the cell is held at r²SCAN's lattice, and the host's sites and the distances between them are r²SCAN's. At each charge r²SCAN relaxed many starts in the small cell (sites, bonds made or broken, spins and random moves), and the best of those in the main cell. HSE06 then relaxed the best few at the charges that might be stable, with further starts where a carrier might settle on one atom. PBE0, whose gap is wider, relaxed HSE06's lowest states again. Charged cells have Kumagai and Oba's correction (Phys. Rev. B 89, 195205), by our own code, with the static permittivity. Band edges are the perfect crystal's in the same functional, a hybrid's from a coarse mesh plus r²SCAN's change to a fine one, and they aren't shifted to the measured gap. As a check of the size, r²SCAN's lowest structures were relaxed again in the large cell. There is no spin–orbit coupling, dispersion term or vibrational energy. Each run's spin is collinear and fixed. Open shells with no net spin were tried only on dangling bonds in a covalent crystal, or where some moments had turned over by themselves. Holes on separate anions were mostly tried only with parallel spins, so their net spin is undecided.", "known_error": "Against 60 measured levels of pairs, most of them in Si and none a deep one in an oxide, this method's HSE06 missed by 0.09 eV on average and by at most 0.42, so close levels or spins may be in the wrong order, and 14 of the 60 came out metastable or at or beyond a band's edge. Against 18 measured binding energies HSE06 missed by 0.21 eV on average and by at most 0.74, nearly always binding too strongly. Other functionals' values weren't checked against measurements. Levels in wide-gap oxides and nitrides are probably less sure, since they move with the share of exact exchange. The large cell moved about 95% of r²SCAN's levels and bindings by 0.09 eV or less, though it tends to move a layered host's further. Searching 61 defects again, with three times the random moves, found a lower state in HSE06 for 5 of them, by 0.2 to 0.5 eV, and at 7 of 183 stable charges.", "definitions": "The two parts are nearest neighbours of their kinds of site, and an interstitial lies beside its partner or on an atom beside it. A binding energy is the separate parts' energy less the pair's, so it's positive where they attract. At a fixed charge the parts share it in the cheapest way that their counted states allow, which may leave a hole (h⁺) or an electron (e⁻) to the crystal. At a given Fermi level each has its own stable charge, and electrons come and go at that level. A neutral defect is the lowest of its neutral state and its charged ones with their carriers given to the crystal, at the band's edge or self-trapped. Each charge has the lowest sites, shape and spin that were found for it, so a level may join states on unlike sites. Levels are thermodynamic. Stable charges, structures and unlabelled values are HSE06's. A level at or just beyond an edge is of a localised state, and may lie inside the real gap, above all where HSE06's is too narrow. Another functional's values are for the same charges, from its own valence band, and may lie outside its own gap. They're left out where no such state was obtained in it, or its lowest isn't counted. A state isn't counted if a carrier has over 30% of its weight spread on the far half of the atoms, so shallow, hydrogen-like levels are missing, and such a donor or acceptor shows as charged across the gap. Nor is one in which the host breaks down at an extreme charge, by joining its anions with more holes than the parts bring or by further atoms leaving their sites, though most that have a milder charge's shape do count, as do most pairs with v_O at +2. Such states weren't searched in full. A state's energy is its cell's less the perfect cell's, with its electrons exchanged at the valence band's top and no reservoir for its atoms. Its nearest atoms are in Å from its middle. An atom's moment is the spin in its share of the cell, which can be a neighbour's dangling bond's. A small v is a vacancy.", "notes_with_values_in_HSE06_unless_they_name_another_method": ["Some of these results are doubtful; see the notes after them."], "band_gap_eV": {"HSE06": 5.78, "PBE0": 6.54, "r2SCAN": 4.99}, "binding_energies": {"at_fixed_charge": [{"reaction": "Ge_Si(0) + Hf_Si(0) → Ge_Si–Hf_Si(0)", "binding_eV": {"HSE06": -0.06, "PBE0": -0.06, "r2SCAN": -0.06, "r2SCAN_in_the_large_cell": -0.06}}, {"reaction": "Ge_Si(-2) + Hf_Si(0) → Ge_Si–Hf_Si(-2)", "binding_eV": {"HSE06": 0.66, "PBE0": 0.67, "r2SCAN": 0.62, "r2SCAN_in_the_large_cell": 0.6}}], "by_fermi_level_in_HSE06": [{"fermi_level": "the valence band's top", "reaction": "Ge_Si(0) + Hf_Si(0) → Ge_Si–Hf_Si(0)", "binding_eV": {"HSE06": -0.06}}, {"fermi_level": "mid-gap", "reaction": "Ge_Si(0) + Hf_Si(0) → Ge_Si–Hf_Si(0)", "binding_eV": {"HSE06": -0.06}}, {"fermi_level": "the conduction band's bottom", "reaction": "Ge_Si(-2) + Hf_Si(-2) → Ge_Si–Hf_Si(-2) + 2 e⁻", "binding_eV": {"HSE06": -1.1}}], "between_neutral_defects_in_HSE06": {"binding_eV": {"HSE06": -0.06}, "with_their_carriers_in_the_crystal": []}, "further_apart_in_r2SCAN": {"charge": 0, "about": "Some pairings beyond nearest neighbours, on the nearest pair's kinds of site, each relaxed once at its spin, with no search. A negative energy means that it's bound more strongly.", "pairings": [{"sites_apart_Å": 3.89, "energy_above_the_nearest_pair_eV": {"r2SCAN": -0.13}}]}}, "stable_charges_in_HSE06": [0, -2], "charge_transition_levels": [{"transition": "(0/-2)", "above_valence_band_eV": {"HSE06": 4.38, "PBE0": 4.77, "r2SCAN": 3.69, "r2SCAN_in_the_large_cell": 3.7}, "below_conduction_band_in_HSE06_eV": 1.39}], "levels_of_metastable_charges_between": [{"transition": "(0/-1)", "above_valence_band_eV": {"HSE06": 4.69, "r2SCAN": 4.04}, "below_conduction_band_in_HSE06_eV": 1.09}, {"transition": "(-1/-2)", "above_valence_band_eV": {"HSE06": 4.07, "r2SCAN": 3.33}, "below_conduction_band_in_HSE06_eV": 1.7}], "parts_alone": {"Ge_Si": {"stable_charges_in_HSE06": [0, -2], "charge_transition_levels": [{"transition": "(0/-2)", "above_valence_band_eV": {"HSE06": 4.74, "PBE0": 5.13, "r2SCAN": 4.03, "r2SCAN_in_the_large_cell": 4.03}, "below_conduction_band_in_HSE06_eV": 1.03}], "levels_of_metastable_charges_between": [{"transition": "(0/-1)", "above_valence_band_eV": {"HSE06": 5.65, "r2SCAN": 4.94}, "below_conduction_band_in_HSE06_eV": 0.13}, {"transition": "(-1/-2)", "above_valence_band_eV": {"HSE06": 3.84, "r2SCAN": 3.12}, "below_conduction_band_in_HSE06_eV": 1.94}]}, "Hf_Si": {"stable_charges_in_HSE06": [0, -1, -2], "charge_transition_levels": [{"transition": "(0/-1)", "above_valence_band_eV": {"HSE06": 4.73, "PBE0": 5.12, "r2SCAN": 4.09, "r2SCAN_in_the_large_cell": 4.1}, "below_conduction_band_in_HSE06_eV": 1.04}, {"transition": "(-1/-2)", "above_valence_band_eV": {"HSE06": 5.06, "PBE0": 5.44, "r2SCAN": 4.46, "r2SCAN_in_the_large_cell": 4.47}, "below_conduction_band_in_HSE06_eV": 0.72}]}}, "states": [{"method": "HSE06", "charge": 1, "stable_for_fermi_levels_eV": null, "net_spin_μB": 1, "structure": "One Ge lies on a 4-fold site of Si, with 4 N at 1.81 to 1.83 Å. One Hf lies on a 4-fold site of Si, with 5 N at 1.97 to 2.78 Å. Those two atoms are 3.25 Å apart. Its largest moments, in μB, are 0.56 on N.", "energy_eV": {"HSE06": -18741.432}, "of_which_Kumagai_Oba_correction_eV": 0.43}, {"method": "HSE06", "charge": 0, "stable_for_fermi_levels_eV": [0.0, 4.38], "net_spin_μB": 0, "structure": "One Ge lies on a 4-fold site of Si, with 4 N at 1.80 to 1.83 Å. One Hf lies on a 4-fold site of Si, with 5 N at 1.98 to 2.78 Å. Those two atoms are 3.25 Å apart.", "energy_eV": {"HSE06": -18741.588}, "of_which_Kumagai_Oba_correction_eV": 0, "nearest_atoms": ["Ge 0.14 -1.44 -0.74", "Hf -0.14 1.44 0.74", "N 0.09 -0.53 0.81", "N 1.59 -2.53 -0.74", "N -1.33 -2.51 -0.73", "N 0.09 -0.43 -2.27", "N 1.75 2.01 0.73", "N -1.05 1.81 2.47", "N -1.05 1.79 -0.99"], "next_state_found": {"method": "HSE06", "higher_by_eV": {"HSE06": 0.05}, "net_spin_μB": 0, "structure": "One Ge lies on a 4-fold site of Si, with 4 N at 1.79 to 1.84 Å. One Hf lies on a 4-fold site of Si, with 5 N at 1.97 to 2.86 Å. Those two atoms are 3.14 Å apart."}}, {"method": "HSE06", "charge": -1, "stable_for_fermi_levels_eV": null, "net_spin_μB": 1, "structure": "One Ge lies on a 4-fold site of Si, with 4 N at 1.79 to 1.84 Å. One Hf lies 0.35 Å from a 4-fold site of Si, with 5 N at 2.00 to 2.66 Å. Those two atoms are 3.33 Å apart. Its largest moments, in μB, are 0.37 on Hf.", "energy_eV": {"HSE06": -18736.899}, "of_which_Kumagai_Oba_correction_eV": -0.041}, {"method": "HSE06", "charge": -2, "stable_for_fermi_levels_eV": [4.38, 5.78], "net_spin_μB": 0, "structure": "One Hf lies between the sites, with 6 N at 1.92 to 2.70 Å. One Ge lies between the sites, with 3 N at 1.92 to 2.05 Å. A 4-fold site of Si is empty, 1.85 Å from the Hf and 1.87 Å from the Ge. A 4-fold site of Si is empty, 1.27 Å from the Hf and 3.58 Å from the Ge. The two empty sites are 2.91 Å apart. Those two atoms are 2.97 Å apart.", "energy_eV": {"HSE06": -18732.825}, "of_which_Kumagai_Oba_correction_eV": 0.327, "nearest_atoms": ["Hf 0.80 0.11 -0.63", "Ge -1.34 -0.66 1.28", "N -0.59 0.78 -3.23", "N -0.96 0.64 -0.08", "N 1.95 0.98 0.99", "N 0.49 -1.57 1.04", "N -0.80 0.65 2.69", "N 0.51 -1.65 -1.70", "N 2.12 1.05 -1.86"], "next_state_found": {"method": "HSE06", "higher_by_eV": {"HSE06": 0.1}, "net_spin_μB": 0, "structure": "One Ge lies between the sites, with 3 N at 1.98 to 2.03 Å. One Hf lies 0.44 Å from a 4-fold site of Si, with 5 N at 1.85 to 2.48 Å. A 4-fold site of Si is empty, 1.58 Å from the Ge and 2.59 Å from the Hf. Those two atoms are 3.88 Å apart."}}], "search": {"charges_tried": [-4, -3, -2, -1, 0, 1, 2], "r2SCAN_relaxations_in_the_small_cell": 370, "r2SCAN_relaxations_in_the_main_cell": 34, "HSE06_relaxations": 24}, "host_crystal": {"lattice": "relaxed in r²SCAN", "primitive_cell_Å": ["0.0000 0.0000 -2.9056", "3.8027 -6.5865 0.0000", "-7.6055 0.0000 0.0000"], "atoms_Å": ["Si -4.0126 -3.9121 -2.1792", "Si 0.2099 -2.6744 -0.7264", "Si 1.3817 -5.4311 -0.7264", "Si -5.1844 -1.1554 -2.1792", "Si -2.2112 -1.5190 -2.1792", "Si -1.5916 -5.0676 -0.7264", "N -3.8027 -2.1955 -2.1792", "N 0.0000 -4.3910 -0.7264", "N -2.4278 -4.6168 -2.1792", "N -1.3750 -1.9697 -0.7264", "N -4.8211 -4.4109 -0.7264", "N 1.0184 -2.1756 -2.1792", "N 1.4094 -6.3806 -2.1792", "N -5.2121 -0.2059 -0.7264"], "static_permittivity_in_r2SCAN_xx_yy_zz": [7.7, 7.7, 7.7], "supercells": {"small": {"atoms": 84, "nearest_image_Å": 9.6}, "main": {"atoms": 168, "nearest_image_Å": 13.2, "matrix": [[0, 2, 1], [0, 1, -1], [-4, -1, 0]], "k_point": [0.105, -0.188, -0.292]}, "large": {"atoms": 336, "nearest_image_Å": 16.3}}}, "notes_on_the_results": {"notes_with_values_in_HSE06_unless_they_name_another_method": ["As the cell gives it, Ge_Si–Hf_Si would also take the charge -3 within 0.3 eV of the conduction band. That isn't counted, as those electrons may be the host's own, and so may those of any level as near to that band.", "Ge_Si–Hf_Si(-4) has a state in which atoms of the host have left their sites, which isn't counted, whether the host or a guest holds the further electrons. It would lie under the more positive charges for a Fermi level above 5.28 eV.", "Hf_Si(-2) has more electrons than such parts usually hold, near the conduction band, so some may be the host's own.", "Hf_Si(-5) has a state in which atoms of the host have left their sites to take the further electrons, which isn't counted. It would lie under the more positive charges for a Fermi level above 5.63 eV.", "Hf_Si(-4) has a state in which atoms of the host have left their sites to take the further electrons, which isn't counted. It would lie under the more positive charges for a Fermi level above 5.66 eV."]}, "run_times": ["search of many r²SCAN relaxations, four at a time, in the small cell, 9 runs (84 atoms): 563 to 1,270 s each on 16 vCPUs (AMD EPYC).", "r²SCAN relaxation, in the main cell, 36 runs: 34 to 266 s each on 8 vCPUs (AMD EPYC, Intel Xeon).", "HSE06 band edges, in the primitive cell (14 atoms): 13 s on 32 vCPUs (AMD EPYC).", "r²SCAN band edges, in the primitive cell, 2 runs (14 atoms): 4 to 16 s each on 32 vCPUs (AMD EPYC).", "HSE06 relaxation, in the main cell, 25 runs: 5 to 14 s each on one H100.", "r²SCAN relaxation, in the large cell: 35 s on 32 vCPUs (AMD EPYC).", "r²SCAN relaxation, in the large cell, 3 runs: 5 to 8 s each on one H100.", "PBE0 relaxation, in the main cell, 5 runs: 5 to 10 s each on one H100.", "PBE0 band edges, in the primitive cell (14 atoms): 11 s on 32 vCPUs (AMD EPYC)."]}